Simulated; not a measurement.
{"formula": "Ba3Zr2VO9", "space_group": "C2/m", "property": "Bader charges", "method": {"name": "r²SCAN+U (U = 1 eV on V), with Bader's analysis of the density", "program": "our DFT code", "known_error": "In our tests on over 100 crystals, our DFT code's and VASP's mean charges of an element differed by 0.01 e in the median, and by about 0.3 e at most, in perchlorates, where our DFT code's match a calculation with all the electrons."}, "notes": ["Sites are numbered by element in the order of the structure's list, and are given only where an element's atoms differ by 0.05 e or more.", "A Bader charge is not an oxidation state: in a salt it's usually smaller, and in an alloy it also counts how the atoms share the space.", "Our own script averages the atoms' charges, and gives any maximum of the density on a bond between two like atoms of a non-metal or metalloid to those atoms.", "The remaining notes are on the crystal's structure and ground state.", "r²SCAN+U can choose the wrong magnetic order, or give one to a crystal that really has none.", "A U can give moments to a compound with one d electron that really has none, as it does the metal SrVO₃, and VO₂, whose ions really pair.", "With a U, an order of the d orbitals can distort a crystal far more than it really does."], "caution": "The crystal's structure or ground state is in some doubt; see the notes after the results.", "values": {"mean_charges_e": {"Ba": 1.57, "Zr": 2.62, "V": 2.23, "O": -1.35}, "charges_of_unlike_sites_e": {"O1": -1.38, "O2": -1.4, "O3": -1.3, "O4": -1.35}, "mean_basin_volumes_Å3": {"Ba": 21.6, "Zr": 9.9, "V": 7.0, "O": 13.1}}, "structure": {"cell": {"a": 10.038, "b": 5.851, "c": 7.137, "beta": 90.82}, "sites": [["Ba", "2a", 0, 0, 0], ["Ba", "4i", 0.334, 0, 0.3362], ["Zr", "4i", 0.3341, 0, 0.826], ["V", "2c", 0, 0, 0.5], ["O", "2b", 0, 0.5, 0], ["O", "4e", 0.25, 0.25, 0], ["O", "4i", 0.1522, 0, 0.6569], ["O", "8j", 0.0844, 0.2442, 0.3409]], "relaxed_in": "r²SCAN+U (U = 1 eV on V)", "starting_structure": "a calculated one from the Alexandria database"}, "ground_state": {"method": "r²SCAN+U", "program": "our DFT code", "energy_above_hull_meV_per_atom": 28, "magnetic_order": "antiferromagnetic"}, "notes_on_the_results": {"notes": ["The remaining notes are on the crystal's structure and ground state.", "The crystal's relaxation began in space group P-3m1 with 15 atoms in the primitive cell, and didn't keep that symmetry.", "The lowest calculated mixture of competing phases rests on the fitted energy of V, with which that metal's compounds are usually off by 0.1 eV for each of its atoms, and seldom by over 0.3. Alloys and other metal-rich compounds of V are left out in r²SCAN+U, and one of them might lower the mixture."]}, "run_times": {"this_property": ["Our DFT code, r²SCAN+U single point with Bader charges (30 atoms, 120 k-points, spin-polarised): 1.8 min on 16 vCPUs (AMD EPYC)."]}}